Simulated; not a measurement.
{"formula": "LaCeGeSi", "space_group": "Amm2", "property": "plasma frequency and Fermi velocity", "method": {"name": "r²SCAN", "program": "The DFT code and BoltzTraP2 26.3.1", "known_error": "In our tests on 28 metals, its plasma frequencies missed the measured ones by 13% in the median and were mostly too high, most of all in the magnets Fe and FeSn, at 1.7 and 2.6 times the measured."}, "notes": ["BoltzTraP2 interpolated the bands from 704 irreducible k-points. The sums over the Fermi surface are at 300 K, without spin–orbit coupling. The plasma frequency is Drude's, unscreened. All electrons are taken to have one mean free path λ, which isn't calculated. Correlations that make electrons heavier are left out.", "These are the figures of the magnetic order that is given, and can change much with that order.", "Where Ce's 4f states lie at the Fermi level, their correlation can make the real velocity and plasma frequency far lower.", "The remaining notes are on the crystal's structure and ground state.", "r²SCAN leaves the 4f electron of trivalent Ce at the Fermi level, which can make an insulator a metal. A partly filled 4f shell has several states in r²SCAN, and a calculation can end in one that is up to 0.1 eV per atom above the lowest.", "r²SCAN can give a metal moments that are too large, or that the real one lacks, and can choose the wrong order."], "caution": "The crystal's structure or ground state is in some doubt; see the notes after the results.", "values": {"plasma_frequency_eV": 2.35, "rms_fermi_velocity_1e5_m_per_s": 2.93, "resistivity_times_mean_free_path_1e-16_ohm_m2": 28.4, "lowest_plasma_frequency_eV": 2.18, "highest_plasma_frequency_eV": 2.66, "resistivity_times_mean_free_path_along_best_axis_1e-16_ohm_m2": 24.1, "resistivity_times_mean_free_path_along_worst_axis_1e-16_ohm_m2": 31.6, "spin_polarisation_of_current_percent": -28}, "structure": {"cell": {"a": 6.687, "b": 4.549, "c": 13.481}, "sites": [["La", "2a", 0, 0, 0], ["La", "2b", 0.5, 0, 0.1019], ["Ce", "2a", 0, 0, 0.2737], ["Ce", "2b", 0.5, 0, 0.8224], ["Ge", "4c", 0.3066, 0, 0.4506], ["Si", "4c", 0.1838, 0, 0.6494]], "relaxed_in": "r²SCAN", "starting_structure": "a calculated one from the Open Quantum Materials Database"}, "ground_state": {"method": "r²SCAN", "program": "dft", "energy_above_hull_meV_per_atom": 21, "magnetic_order": "ferromagnetic", "kind_of_order_is_decided_in_this_method": false}, "notes_on_the_results": {"notes": ["The plasma frequency is 2.66 eV along a, 2.18 along c and 2.18 along b, with a root mean square of 2.35.", "The resistivity times λ is 24.1 × 10⁻¹⁶ Ω m² along a, 30.7 along b and 31.6 along c, with a harmonic mean of 28.4.", "The mean plasma frequency is 1.42 eV for the majority spin and 1.88 eV for the minority spin, which add in squares. In these sums the two spins have 0.31 and 0.33 states per eV and atom, with root-mean-square velocities of 2.53 and 3.25 × 10⁵ m/s. With one relaxation time, the current's spin polarisation is 28%, in favour of the minority spin.", "The remaining notes are on the crystal's structure and ground state.", "The magnetic order is undecided, since the lowest states are too close to rank with confidence."]}, "run_times": {"this_property": ["r²SCAN single point with band energies, 5 runs (8 atoms, 432 k-points, spin-polarised): from 41 s (bands at 320 k-points) to 3.0 min (bands at 704 k-points) on 16 vCPUs, summing to 8.2 min.", "BoltzTraP2, band interpolation and Boltzmann transport, 3 runs (8 atoms): from 4 s (11 bands, 102 irreducible k-points) to 6 s (12 bands, 704 irreducible k-points) on 4 vCPUs (AMD EPYC), summing to 14 s.", "Together these used 2.2 vCPU-hours."]}}